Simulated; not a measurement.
{"formula": "Ag", "space_group": "Fm-3m", "property": "the elastic constants, and the bulk, shear and Young's moduli", "method": {"name": "small strains, starting from the crystal as relaxed in r²SCAN", "program": "VASP 6.6.1", "run_in": "r²SCAN", "as_run": ["VASP strained the relaxed crystal, in r²SCAN."], "in_general": "The cell is strained slightly along each independent direction, its atoms are relaxed, and the elastic constants are read from the stresses, in the ground state's own method and magnetic order. The moduli are Hill's means for a dense polycrystal at 0 K. They say how a perfect crystal gives at first, and nothing of when it yields or breaks. Our DFT code, VASP or ABINIT gives the forces and stresses, and our own scripts fit the constants to them. Outside our DFT code they also relax the atoms, and they correct VASP's stress for its cutoff."}, "notes": ["VASP strained the relaxed crystal, in r²SCAN."], "values": {"bulk_modulus_in_GPa": 103, "shear_modulus_in_GPa": 29, "Young's_modulus_in_GPa": 80}, "structure": {"cell": {"a": 4.106}, "sites": [["Ag", "4a", 0, 0, 0]], "relaxed_in": "r²SCAN", "starting_structure": "a measured one from the Crystallography Open Database"}, "notes_on_the_results": {"notes": ["Elastic constants in GPa (atoms relaxed under strains of about 2%): C₁₁ = 124, C₁₂ = 93.1, C₄₄ = 44.7.", "A polycrystal, by Hill's mean: bulk modulus 103 GPa, shear modulus 29.3 GPa, Young's modulus 80.2 GPa, Poisson's ratio 0.37."]}, "run_times": {"this_calculation": ["The learned potential PET-OMat, finite-difference Hessian to precondition DFT's relaxation, 2 runs (1 atom): 1 s each on 4 vCPUs (AMD EPYC).", "VASP, r²SCAN relaxation in a fixed cell for the elastic constants, 2 runs (1 atom, 28×28×28 k-mesh, 1 step): 3.0 to 3.1 min each on 16 vCPUs (AMD EPYC).", "Together these used 97 vCPU-minutes."]}}